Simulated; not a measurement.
{"material": "amorphous SiO₂/largely crystalline HfO₂ with an oxide layer of 50% Li and 50% Ta", "family": "dipole layers between amorphous silica and largely crystalline hafnia", "design": {"dopant": "Li", "codopant": "Ta", "share": 50}, "added_cations_1e14_per_cm2": {"Li": 3.63, "Ta": 3.63}, "method": "Learned potentials made this structure. NEP89 quenched the two films, and PET-MAD relaxed them, and then, with every mass set to 25 u, melted the middle of the stack at 5000 K, held it at 3200 K for 4.5 ps, cooled it to 1400 K in 9 ps and then to 100 K, and relaxed it. r²SCAN at 500 eV (PAW, Γ point, dipole correction) then relaxed it for up to 12 steps, towards 0.12 eV/Å. Atoms tagged 0 stayed where the potentials put them, and those tagged 2 moved as one body. The undoped stacks' and crystalline oxides' values were calculated beforehand in the DFT code, with the same PAW files. A threshold shift is the vacuum step of a blank, which is the same stack with a layer of HfO₂, less this stack's.", "check_against_measurements": "This method missed its check: for six elements, differences between mean shifts were 0.32 V off, where 0.25 was allowed and predicting no change gives 0.44. That supports a large change's direction, and not its size. The other quantities are unchecked. No measured shift was compared for Li.", "limits": "There is no silicon channel, gate metal or fixed charge, and the layer was put at the interface by hand. The potentials have no explicit long-range electrostatics. PET-MAD's energies favour large dipoles more than r²SCAN's do, so it probably exaggerates differences between layers. The slab's free faces can set its gap. The melt's height is fixed by an assumed volume for each oxide, which the added thickness mostly repeats.", "note": "This is one small glass. Its step scatters from glass to glass by 0.6 to 1.2 V, depending on the layer, so only the mean of many is a prediction. A state's shares are as the DFT code divides it among the atoms, and another division would give other shares.", "zero_of_the_shifts": "The blank only adds HfO₂ to HfO₂, which should shift nothing, yet its vacuum step lies 0.26 ± 0.05 V from that of the stack with no layer, for an unknown cause. So the zero of these shifts is unsure by about that much, and those from the blank were mostly more negative than the measured ones.", "threshold_shift_of_all_cells_V": {"mean": -0.584, "standard_error": 0.069, "cells": 128, "mean_from_the_stack_with_no_layer": -0.319}, "r2SCAN": {"vacuum_step_hafnia_less_silica_eV": -1.627, "slab_gap_eV": 3.794, "highest_filled_state_shares": {"O": 0.96, "Si": 0.03, "Hf": 0.01, "Li": 0.0, "Ta": 0.01}, "lowest_empty_state_shares": {"O": 0.33, "Si": 0.0, "Hf": 0.12, "Li": 0.0, "Ta": 0.54}, "threshold_shift_V": -0.163, "largest_force_left_eV_per_angstrom": 0.195, "dopants": {"Li": {"effective_coordination_number": 3.37, "oxygen_bond_angstrom": 1.999, "share_of_its_oxygens_on_Si": 0.27, "share_of_its_oxygens_on_Hf": 0.73}, "Ta": {"effective_coordination_number": 5.26, "oxygen_bond_angstrom": 1.967, "share_of_its_oxygens_on_Si": 0.27, "share_of_its_oxygens_on_Hf": 0.59}}, "Si_O_Si_bridges": 44, "oxygens_on_one_Si": 8, "O_O_bonds": 0}, "structure_from_the_learned_potentials": {"cell_angstrom": [10.5, 10.5, 28.0], "elements": "O O Si O Si O Si O O O O Si O Si O O Si O O O O O O Si O O O O Si O O O Si Si Si O O Si O O Si O Si O O Si Si O O Si O Si Si O Si Si O O O O O O O O O O O Si O O Si Si Hf O O Hf O Hf Hf O O O O O O Hf O Hf O O O O O Hf Hf O Hf Hf O O Hf Hf O O Hf Hf Hf O O Hf O Hf O O O O O O Hf Hf O O O Hf O Hf O O O O O O O O O O O O Hf O O O Hf Hf O O O O O O Li Ta O Li O Li Ta O Ta O Li Ta O O", "tags": "11100011000100101010111111001111011110100100110001010000101110011011010122222211221222221121222212211121121121211122221212121121112111112112112111111111111111111111", "positions_angstrom": [[6.615, 3.111, 10.283], [2.89, 5.218, 10.007], [0.543, 6.155, 10.738], [10.055, 2.446, 8.865], [4.059, 4.326, 5.915], [10.076, 6.903, 7.707], [3.203, 6.305, 11.225], [7.178, 9.496, 11.981], [9.13, 8.247, 5.828], [6.52, 6.773, 7.67], [8.006, 0.011, 5.76], [4.405, 8.919, 10.416], [5.602, 4.932, 5.849], [1.937, 6.441, 5.607], [0.978, 7.274, 9.653], [5.473, 0.71, 6.497], [8.145, 6.708, 10.886], [7.048, 4.171, 7.902], [7.24, 6.75, 12.177], [9.766, 10.467, 7.613], [8.748, 0.508, 10.189], [5.557, 8.066, 9.715], [4.354, 10.378, 9.662], [3.398, 1.184, 9.355], [5.207, 5.058, 9.386], [0.873, 2.504, 11.402], [3.003, 5.303, 5.069], [2.064, 6.485, 7.232], [8.01, 0.363, 11.661], [6.694, 4.181, 12.794], [2.053, 0.743, 10.128], [4.295, 5.977, 12.376], [3.913, 1.186, 6.341], [5.898, 9.226, 12.978], [6.68, 4.438, 9.424], [4.644, 9.198, 11.967], [1.684, 6.191, 11.906], [9.46, 9.825, 6.123], [7.82, 5.364, 10.063], [7.665, 1.368, 7.955], [1.809, 9.397, 5.864], [8.074, 7.841, 9.714], [6.841, 5.403, 6.846], [6.835, 9.361, 7.873], [4.868, 5.402, 15.04], [10.248, 3.174, 10.421], [6.793, 7.977, 8.729], [0.389, 10.054, 5.339], [3.007, 0.001, 5.632], [3.865, 0.454, 13.725], [3.948, 2.685, 5.623], [3.81, 4.318, 9.025], [1.074, 7.456, 8.068], [0.328, 6.162, 5.302], [9.141, 1.09, 8.629], [9.542, 6.713, 6.18], [3.059, 9.64, 14.184], [3.537, 4.511, 7.396], [3.806, 2.769, 9.607], [3.209, 1.228, 12.42], [0.193, 4.704, 10.109], [3.166, 1.264, 7.787], [1.465, 8.93, 7.427], [7.042, 1.58, 12.111], [3.261, 7.778, 10.507], [2.218, 7.992, 5.102], [0.952, 0.018, 12.509], [7.322, 3.124, 11.743], [8.254, 5.712, 6.067], [8.944, 3.25, 11.424], [6.946, 0.243, 7.003], [1.736, 1.128, 11.676], [9.932, 8.978, 22.494], [2.928, 2.481, 20.925], [8.177, 4.885, 22.92], [8.181, 1.07, 21.405], [9.926, 2.483, 20.922], [4.679, 1.07, 21.408], [4.769, 5.147, 17.27], [9.881, 1.438, 17.456], [2.929, 7.728, 20.908], [1.18, 10.122, 22.926], [1.105, 10.495, 15.928], [8.183, 10.127, 22.926], [9.93, 5.201, 21.106], [6.431, 8.979, 22.498], [6.429, 10.455, 21.116], [1.182, 6.316, 21.388], [6.36, 1.262, 17.157], [8.198, 6.964, 19.285], [4.677, 10.126, 22.931], [1.32, 9.083, 19.257], [9.935, 7.729, 20.906], [2.931, 3.734, 22.506], [6.43, 3.737, 22.502], [8.178, 2.441, 22.878], [3.012, 2.732, 18.769], [9.928, 3.735, 22.504], [9.932, 10.455, 21.11], [1.824, 6.584, 15.008], [2.856, 7.762, 18.717], [6.481, 2.719, 18.71], [4.681, 2.439, 22.882], [4.631, 9.04, 19.14], [6.349, 7.691, 18.804], [1.18, 1.07, 21.404], [9.966, 2.849, 18.851], [4.771, 3.877, 18.975], [1.18, 7.68, 22.864], [10.09, 7.585, 18.737], [1.18, 4.879, 22.922], [1.94, 8.522, 15.389], [1.165, 3.766, 18.228], [8.248, 3.906, 18.571], [6.43, 5.202, 21.1], [8.183, 7.686, 22.86], [6.425, 2.481, 20.921], [2.932, 5.199, 21.108], [1.196, 5.599, 16.686], [8.181, 6.319, 21.386], [9.415, 9.464, 18.078], [4.682, 4.883, 22.922], [6.706, 9.357, 17.617], [2.93, 8.977, 22.496], [0.984, 7.84, 17.131], [0.865, 10.473, 17.945], [1.176, 2.436, 22.879], [4.699, 1.323, 19.21], [9.661, 6.003, 17.226], [6.45, 6.34, 17.326], [6.432, 7.732, 20.908], [1.182, 6.442, 19.284], [3.781, 1.647, 14.865], [1.388, 4.04, 15.455], [1.123, 1.445, 19.352], [6.382, 3.818, 16.87], [4.684, 7.685, 22.86], [3.349, 8.985, 16.988], [4.719, 10.367, 17.74], [2.93, 10.453, 21.112], [0.153, 8.737, 14.323], [4.666, 6.537, 19.196], [4.68, 6.318, 21.387], [2.114, 2.191, 15.771], [2.763, 1.079, 17.522], [5.466, 0.068, 13.828], [9.014, 3.701, 15.818], [3.546, 3.396, 16.869], [9.683, 6.707, 11.486], [8.052, 1.31, 19.182], [3.108, 5.577, 14.076], [8.049, 4.974, 16.602], [5.905, 7.907, 13.91], [10.297, 3.484, 14.505], [7.532, 5.785, 14.915], [5.358, 2.537, 15.725], [8.149, 0.247, 17.3], [8.72, 0.119, 15.564], [10.362, 0.118, 14.154], [2.999, 6.115, 17.393], [9.74, 7.444, 13.328], [6.077, 5.944, 13.64], [9.026, 0.368, 12.903], [0.645, 1.853, 14.376]]}, "structure_after_r2SCAN": {"cell_angstrom": [10.5, 10.5, 28.0], "elements": "O O Si O Si O Si O O O O Si O Si O O Si O O O O O O Si O O O O Si O O O Si Si Si O O Si O O Si O Si O O Si Si O O Si O Si Si O Si Si O O O O O O O O O O O Si O O Si Si Hf O O Hf O Hf Hf O O O O O O Hf O Hf O O O O O Hf Hf O Hf Hf O O Hf Hf O O Hf Hf Hf O O Hf O Hf O O O O O O Hf Hf O O O Hf O Hf O O O O O O O O O O O O Hf O O O Hf Hf O O O O O O Li Ta O Li O Li Ta O Ta O Li Ta O O", "tags": "11100011000100101010111111001111011110100100110001010000101110011011010122222211221222221121222212211121121121211122221212121121112111112112112111111111111111111111", "positions_angstrom": [[6.65, 3.154, 10.289], [2.927, 5.295, 10.003], [0.54, 6.166, 10.68], [10.055, 2.446, 8.865], [4.059, 4.326, 5.915], [10.076, 6.903, 7.707], [3.226, 6.362, 11.242], [7.423, 9.527, 12.096], [9.13, 8.247, 5.828], [6.52, 6.773, 7.67], [8.006, 0.011, 5.76], [4.458, 8.966, 10.421], [5.602, 4.932, 5.849], [1.937, 6.441, 5.607], [1.014, 7.314, 9.65], [5.473, 0.71, 6.497], [8.19, 6.74, 10.843], [7.048, 4.171, 7.902], [7.143, 6.796, 12.021], [9.766, 10.467, 7.613], [8.801, 0.508, 10.174], [5.517, 8.044, 9.667], [4.396, 10.417, 9.658], [3.46, 1.228, 9.337], [5.238, 5.1, 9.393], [0.967, 2.61, 11.35], [3.003, 5.303, 5.069], [2.064, 6.485, 7.232], [8.152, 0.422, 11.684], [6.772, 4.206, 12.79], [2.089, 0.816, 10.062], [4.297, 6.009, 12.392], [3.913, 1.186, 6.341], [6.068, 9.295, 12.986], [6.71, 4.474, 9.422], [4.866, 9.298, 11.92], [1.664, 6.241, 11.887], [9.46, 9.825, 6.123], [7.882, 5.394, 10.006], [7.665, 1.368, 7.955], [1.809, 9.397, 5.864], [8.088, 7.883, 9.691], [6.841, 5.403, 6.846], [6.835, 9.361, 7.873], [5.023, 5.429, 14.982], [10.291, 3.203, 10.376], [6.793, 7.977, 8.729], [0.389, 10.054, 5.339], [3.007, 0.001, 5.632], [4.091, 0.674, 13.574], [3.948, 2.685, 5.623], [3.841, 4.367, 9.024], [1.074, 7.456, 8.068], [0.328, 6.162, 5.302], [9.141, 1.09, 8.629], [9.542, 6.713, 6.18], [3.236, 9.906, 14.049], [3.537, 4.511, 7.396], [3.855, 2.816, 9.583], [3.389, 1.387, 12.253], [0.24, 4.726, 10.024], [3.166, 1.264, 7.787], [1.465, 8.93, 7.427], [7.111, 1.6, 12.073], [3.266, 7.885, 10.641], [2.218, 7.992, 5.102], [1.14, 0.113, 12.423], [7.387, 3.146, 11.728], [8.254, 5.712, 6.067], [9.004, 3.287, 11.391], [6.946, 0.243, 7.003], [1.868, 1.256, 11.598], [10.231, 9.312, 22.322], [3.228, 2.815, 20.753], [8.476, 5.219, 22.748], [8.48, 1.404, 21.233], [10.226, 2.817, 20.75], [4.978, 1.404, 21.236], [5.035, 5.427, 17.152], [10.151, 1.733, 17.291], [3.228, 8.062, 20.736], [1.479, 10.456, 22.754], [1.369, 10.704, 15.838], [8.482, 10.461, 22.754], [10.23, 5.535, 20.934], [6.73, 9.313, 22.326], [6.728, 10.789, 20.944], [1.481, 6.65, 21.216], [6.681, 1.528, 17.026], [8.483, 7.252, 19.124], [4.976, 10.46, 22.759], [1.631, 9.378, 19.078], [10.234, 8.063, 20.734], [3.23, 4.068, 22.334], [6.729, 4.071, 22.329], [8.477, 2.775, 22.705], [3.316, 2.987, 18.593], [10.228, 4.069, 22.332], [10.231, 10.789, 20.938], [1.965, 6.83, 14.776], [3.141, 8.037, 18.538], [6.752, 3.0, 18.54], [4.981, 2.773, 22.71], [4.925, 9.341, 18.984], [6.64, 7.972, 18.63], [1.479, 1.404, 21.232], [10.243, 3.158, 18.664], [5.055, 4.171, 18.837], [1.479, 8.014, 22.692], [10.373, 7.87, 18.568], [1.48, 5.213, 22.75], [2.229, 8.763, 15.299], [1.426, 4.06, 17.968], [8.526, 4.209, 18.409], [6.729, 5.536, 20.928], [8.482, 8.02, 22.687], [6.724, 2.815, 20.749], [3.231, 5.533, 20.936], [1.432, 5.822, 16.523], [8.48, 6.653, 21.214], [9.713, 9.747, 17.958], [4.981, 5.217, 22.75], [7.004, 9.624, 17.478], [3.229, 9.311, 22.324], [1.304, 8.048, 17.006], [1.129, 10.786, 17.826], [1.475, 2.77, 22.706], [4.993, 1.623, 19.033], [9.922, 6.324, 17.069], [6.727, 6.618, 17.162], [6.731, 8.066, 20.735], [1.478, 6.734, 19.134], [4.026, 1.929, 14.647], [1.761, 4.296, 15.214], [1.423, 1.795, 19.181], [6.671, 4.088, 16.727], [4.983, 8.019, 22.687], [3.684, 9.218, 16.819], [5.02, 10.633, 17.57], [3.229, 10.787, 20.94], [0.448, 8.939, 14.253], [4.939, 6.835, 19.014], [4.98, 6.652, 21.215], [2.389, 2.426, 15.61], [3.057, 1.315, 17.366], [5.647, 0.175, 13.785], [9.432, 4.047, 15.712], [3.85, 3.623, 16.728], [9.705, 6.694, 11.457], [8.365, 1.625, 19.033], [3.219, 5.536, 14.092], [8.325, 5.232, 16.464], [5.992, 7.974, 13.918], [10.611, 3.684, 14.316], [7.696, 5.909, 14.767], [5.456, 3.163, 15.358], [8.427, 0.527, 17.175], [8.99, 0.332, 15.452], [10.59, 0.287, 14.062], [3.251, 6.372, 17.187], [11.207, 7.273, 13.296], [6.202, 6.024, 13.566], [9.241, 0.636, 12.836], [0.919, 2.028, 14.254]]}, "run_times": ["melt and quench of 2 cells with the learned potential PET-MAD, 64 runs (164 atoms): 1,994 to 6,087 s each on 4 vCPUs (AMD EPYC, Intel Xeon).", "r²SCAN relaxation, 128 runs (164 atoms): 133 to 857 s each on 16 vCPUs (AMD EPYC, Intel Xeon).", "HSE06 single point, 4 runs (164 atoms): 592 to 781 s each on 16 vCPUs (AMD EPYC, Intel Xeon)."]}